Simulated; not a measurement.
{"formula": "Pd4AgTe", "space_group": "P2_1/m", "property": "plasma frequency and Fermi velocity", "method": {"name": "r²SCAN", "program": "The DFT code and BoltzTraP2 26.3.1", "known_error": "In our tests on 28 metals, its plasma frequencies missed the measured ones by 13% in the median and were mostly too high, most of all in the magnets Fe and FeSn, at 1.7 and 2.6 times the measured."}, "notes": ["BoltzTraP2 interpolated the bands from 2100 irreducible k-points. The sums over the Fermi surface are at 300 K, without spin–orbit coupling. The plasma frequency is Drude's, unscreened. All electrons are taken to have one mean free path λ, which isn't calculated. Correlations that make electrons heavier are left out."], "structure": {"cell": {"a": 4.943, "b": 4.655, "c": 8.96, "beta": 95.05}, "sites": [["Pd", "2e", 0.0226, 0.25, 0.0937], ["Pd", "2e", 0.1247, 0.25, 0.7477], ["Pd", "2e", 0.5404, 0.25, 0.2599], ["Pd", "2e", 0.5943, 0.25, 0.5717], ["Ag", "2e", 0.0677, 0.25, 0.4183], ["Te", "2e", 0.6513, 0.25, 0.8618]], "relaxed_in": "r²SCAN", "starting_structure": "a calculated one from the Alexandria database"}, "values": {"plasma_frequency_eV": 3.54, "rms_fermi_velocity_1e5_m_per_s": 4.19, "resistivity_times_mean_free_path_1e-16_ohm_m2": 17.6, "lowest_plasma_frequency_eV": 2.98, "highest_plasma_frequency_eV": 3.84, "resistivity_times_mean_free_path_along_best_axis_1e-16_ohm_m2": 14.9, "resistivity_times_mean_free_path_along_worst_axis_1e-16_ohm_m2": 24.8}, "ground_state": {"method": "r²SCAN", "program": "dft", "energy_above_hull_meV_per_atom": 8, "magnetic_order": "none"}, "notes_on_the_results": {"notes": ["The plasma frequency is 3.84 eV at 7° from the normal to the bc plane, 3.74 along b and 2.98 at 7° from c, with a root mean square of 3.54. On their own k-mesh, these sums have 0.47 states per eV and atom at the Fermi level.", "The resistivity times λ is 14.9 × 10⁻¹⁶ Ω m² along b, 15.8 at 3° from the normal to the bc plane and 24.8 at 3° from c, with a harmonic mean of 17.6."]}, "run_times": {"this_property": ["r²SCAN single point with band energies, 9 runs (12 atoms, 216 k-points): from 17 s (bands at 113 k-points) to 41 s (bands at 320 k-points) on 16 vCPUs (AMD EPYC), summing to 4.4 min.", "BoltzTraP2, band interpolation and Boltzmann transport, 4 runs (12 atoms, 8 bands): from 8 s (787 irreducible k-points) to 32 s (2,100 irreducible k-points) on 4 vCPUs (Intel Xeon), summing to 59 s.", "Together these used 75 vCPU-minutes."]}}